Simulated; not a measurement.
{"material": "amorphous B₀.₅Ga₀.₅O₁.₂₉N₀.₁₄ on InGaP₂", "family": "amorphous insulators on silicon, germanium and other cubic channels", "design": {"channel": "InGaP2", "host": "Ga", "guest": "B", "share": 0.5, "nitrogen": 0.1}, "what": "one cell of amorphous B₀.₅Ga₀.₅O₁.₂₉N₀.₁₄", "formula": "Ga27B27N8O69", "method": "Quenched from the melt with the learned potential PET-MAD, which also gave the vibrations, and relaxed with its cell in r²SCAN (our DFT code). The gap with vibrations is from one snapshot, so its difference from the gap at rest is noisy. A gap is at Γ. It passes over one filled level for every 20 anions, and up to as many empty ones that are spread over fewer than ten atoms. The optical permittivity is from r²SCAN in VASP.", "check_against_measurements": {"summary": "This method failed its check, against internal photoemission from one group on 12 channels and photoemission from seven groups on silicon. Between channels, a change in the insulator's conduction edge over the channel's valence edge was 0.68 eV off (root mean square), where 0.5 was allowed and predicting no change gives 0.70. A change of insulator was 0.69 eV off for electrons, against 0.64, and 0.87 for holes, against 0.92. Without silica, both were about twice as far off as predicting no change. Against internal photoemission, the conduction edges of insulators other than silica lay 0.5 eV too low on silicon, on average, and 0.5 eV too high on germanium. Barriers for holes were 0.7 eV too high on average, and Al₂O₃'s and HfO₂'s on silicon 0.9 to 2.3 eV too high. Nine of the alloy channels weren't compared, SiGe among them. The channel's gap, which the barrier for electrons subtracts, is unchecked, as are the density, the permittivity and the bonds.", "properties": {}}, "caveats": ["By our own rule, a cell is partly crystallised if its cations' strongest Bragg peak is over half a perfect crystal's. Glassy ones have 0.15 to 0.4 of it, and some lie between.", "The hybrid's gaps of these glasses can miss those of real films by about 2 eV either way. Silica's is 9.9 eV against a measured 8.9 (Afanas'ev and Stesmans, 2000)."], "quench_ps": 15.3, "partly_crystallised": false, "density_g_cm3": 3.498, "optical_permittivity_zz": 2.851, "gap_ev": {"r2scan": 3.505, "hse06": 4.632, "dielectric_dependent_pbe0": 6.386, "dielectric_dependent_pbe0_with_vibrations": 5.857}, "cations": {"B": {"anions_around": 3.074, "median_bond_angstrom": 1.39}, "Ga": {"anions_around": 4.407, "median_bond_angstrom": 1.898}}, "largest_force_left_ev_angstrom": 0.061, "structure_from_learned_potential": {"lattice_angstrom": [[11.73, 0.0, 0.0], [0.0, 11.73, 0.0], [0.0, 0.0, 11.73]], "sites_fractional": [["B", 0.4965, 0.0099, 0.8584], ["B", 0.4582, 0.4873, 0.396], ["Ga", 0.1019, 0.8919, 0.2557], ["O", 0.8502, 0.5856, 0.1787], ["O", 0.713, 0.1199, 0.5629], ["B", 0.9859, 0.9721, 0.622], ["Ga", 0.149, 0.8309, 0.7172], ["B", 0.051, 0.7511, 0.1204], ["Ga", 0.2921, 0.0642, 0.3738], ["O", 0.6541, 0.7345, 0.8387], ["O", 0.0613, 0.3259, 0.8977], ["B", 0.5539, 0.6103, 0.4487], ["O", 0.8025, 0.8832, 0.022], ["N", 0.5422, 0.4931, 0.4851], ["O", 0.4046, 0.4144, 0.3278], ["N", 0.8029, 0.5962, 0.7836], ["O", 0.09, 0.0994, 0.0867], ["O", 0.4751, 0.7489, 0.62], ["Ga", 0.1464, 0.5702, 0.8318], ["O", 0.1718, 0.5413, 0.6735], ["B", 0.5237, 0.3581, 0.7729], ["O", 0.9601, 0.0077, 0.9618], ["Ga", 0.032, 0.0623, 0.8186], ["O", 0.0527, 0.6585, 0.055], ["O", 0.8053, 0.1172, 0.3788], ["B", 0.1867, 0.2727, 0.3322], ["O", 0.155, 0.727, 0.8422], ["O", 0.5098, 0.4655, 0.0841], ["O", 0.8177, 0.9358, 0.8343], ["Ga", 0.6214, 0.3701, 0.5497], ["O", 0.1247, 0.8425, 0.0935], ["O", 0.6958, 0.0589, 0.1619], ["O", 0.8108, 0.3125, 0.2138], ["B", 0.9241, 0.61, 0.7686], ["O", 0.1363, 0.1683, 0.7971], ["O", 0.4474, 0.6127, 0.3793], ["Ga", 0.7816, 0.0304, 0.6828], ["Ga", 0.4591, 0.3279, 0.9924], ["O", 0.5989, 0.4404, 0.8018], ["O", 0.584, 0.9158, 0.4732], ["B", 0.8016, 0.2077, 0.7947], ["B", 0.815, 0.5063, 0.1007], ["O", 0.728, 0.7379, 0.649], ["O", 0.2493, 0.2077, 0.4044], ["Ga", 0.3828, 0.4636, 0.1823], ["B", 0.342, 0.7083, 0.1364], ["O", 0.3315, 0.7179, 0.0247], ["O", 0.3112, 0.6093, 0.1993], ["O", 0.9679, 0.6892, 0.6887], ["B", 0.1042, 0.2794, 0.8009], ["Ga", 0.7903, 0.9257, 0.1727], ["B", 0.2076, 0.8319, 0.4723], ["O", 0.3211, 0.7867, 0.4964], ["B", 0.3385, 0.8962, 0.8006], ["Ga", 0.8111, 0.1627, 0.2022], ["B", 0.37, 0.7947, 0.6081], ["O", 0.4709, 0.1043, 0.8033], ["B", 0.1027, 0.4448, 0.6487], ["O", 0.526, 0.2187, 0.0728], ["O", 0.918, 0.033, 0.1731], ["Ga", 0.8744, 0.7677, 0.5878], ["O", 0.9356, 0.688, 0.4639], ["O", 0.5887, 0.0001, 0.938], ["B", 0.7337, 0.1737, 0.4594], ["O", 0.0377, 0.0586, 0.5553], ["O", 0.2382, 0.4892, 0.9236], ["Ga", 0.8767, 0.4468, 0.5323], ["O", 0.6414, 0.9503, 0.709], ["B", 0.7251, 0.6875, 0.7611], ["B", 0.4969, 0.002, 0.4714], ["O", 0.4297, 1.0, 0.3758], ["Ga", 0.078, 0.6268, 0.5447], ["B", 0.086, 0.0008, 0.4687], ["O", 0.9011, 0.1848, 0.0494], ["O", 0.7081, 0.4866, 0.0616], ["O", 0.1924, 0.8003, 0.3529], ["Ga", 0.6411, 0.8217, 0.3508], ["O", 0.0387, 0.5316, 0.2893], ["N", 0.306, 0.8498, 0.6939], ["O", 0.1959, 0.03, 0.2446], ["O", 0.4376, 0.3295, 0.8423], ["Ga", 0.2169, 0.8051, 0.9661], ["O", 0.1409, 0.4308, 0.0992], ["O", 0.9932, 0.542, 0.8287], ["O", 0.1696, 0.3862, 0.3549], ["O", 0.3213, 0.3714, 0.0674], ["O", 0.5365, 0.2992, 0.6659], ["O", 0.5733, 0.837, 0.2131], ["Ga", 0.6684, 0.8849, 0.8632], ["B", 0.6165, 0.4774, 0.1343], ["O", 0.1898, 0.5789, 0.4174], ["O", 0.3765, 0.794, 0.2106], ["Ga", 0.7276, 0.3823, 0.3212], ["Ga", 0.8565, 0.9688, 0.4131], ["Ga", 0.5598, 0.137, 0.6776], ["O", 0.8201, 0.4948, 0.3963], ["O", 0.8927, 0.1398, 0.759], ["O", 0.1397, 0.2276, 0.2337], ["Ga", 0.9295, 0.3155, 0.97], ["Ga", 0.6005, 0.8334, 0.6126], ["O", 0.2, 0.9635, 0.4753], ["O", 0.6258, 0.478, 0.2481], ["O", 0.0209, 0.9671, 0.3779], ["O", 0.7624, 0.4047, 0.6271], ["O", 0.4793, 0.0724, 0.5586], ["O", 0.4499, 0.9046, 0.8376], ["N", 0.0319, 0.9352, 0.7264], ["Ga", 0.0256, 0.524, 0.1267], ["Ga", 0.7495, 0.4481, 0.7826], ["O", 0.8184, 0.3137, 0.8492], ["B", 0.9711, 0.084, 0.0705], ["B", 0.8627, 0.9419, 0.9416], ["O", 0.4455, 0.9711, 0.1292], ["N", 0.6834, 0.2807, 0.4349], ["Ga", 0.901, 0.6213, 0.3254], ["O", 0.1158, 0.3444, 0.7031], ["N", 0.7908, 0.8601, 0.3173], ["B", 0.1423, 0.1216, 0.1867], ["O", 0.2535, 0.9267, 0.8769], ["B", 0.2246, 0.4321, 0.0213], ["B", 0.4673, 0.8739, 0.1844], ["Ga", 0.3035, 0.6814, 0.3537], ["O", 0.9057, 0.4512, 0.0471], ["N", 0.0247, 0.472, 0.5577], ["B", 0.132, 0.4943, 0.3546], ["N", 0.8755, 0.9305, 0.5749], ["O", 0.1258, 0.7828, 0.5533], ["O", 0.9969, 0.7697, 0.2223], ["O", 0.6321, 0.6915, 0.4412], ["O", 0.6989, 0.1615, 0.7741], ["Ga", 0.5584, 0.0713, 0.0851]]}, "structure_after_r2scan": {"lattice_angstrom": [[12.209, 0.225, -0.025], [0.225, 11.425, 0.112], [-0.025, 0.112, 11.545]], "sites_fractional": [["B", 0.4907, 0.0146, 0.8579], ["B", 0.4667, 0.486, 0.4021], ["Ga", 0.1048, 0.886, 0.2528], ["O", 0.8374, 0.6068, 0.1715], ["O", 0.7151, 0.1214, 0.5615], ["B", 0.9823, 0.9688, 0.622], ["Ga", 0.151, 0.8311, 0.7159], ["B", 0.0502, 0.7425, 0.1204], ["Ga", 0.2912, 0.0516, 0.3687], ["O", 0.6509, 0.7366, 0.8366], ["O", 0.0521, 0.3168, 0.9088], ["B", 0.5477, 0.6132, 0.4571], ["O", 0.7912, 0.8782, 0.0168], ["N", 0.5481, 0.4927, 0.4904], ["O", 0.4198, 0.4128, 0.3311], ["N", 0.8072, 0.5999, 0.7979], ["O", 0.0716, 0.0828, 0.0944], ["O", 0.4735, 0.7678, 0.6247], ["Ga", 0.1393, 0.5608, 0.8297], ["O", 0.159, 0.5324, 0.6702], ["B", 0.5352, 0.3662, 0.7684], ["O", 0.9502, 0.9937, 0.964], ["Ga", 0.0267, 0.0535, 0.8233], ["O", 0.0455, 0.651, 0.0528], ["O", 0.8039, 0.1078, 0.3747], ["B", 0.1855, 0.2685, 0.3223], ["O", 0.1572, 0.7197, 0.8403], ["O", 0.5168, 0.4799, 0.0793], ["O", 0.8146, 0.929, 0.8285], ["Ga", 0.6392, 0.3732, 0.552], ["O", 0.1268, 0.8287, 0.0964], ["O", 0.6934, 0.0577, 0.1637], ["O", 0.8117, 0.3139, 0.2111], ["B", 0.9236, 0.6069, 0.7782], ["O", 0.1309, 0.1557, 0.8106], ["O", 0.4446, 0.6155, 0.3894], ["Ga", 0.7826, 0.0289, 0.6828], ["Ga", 0.4665, 0.3453, 0.986], ["O", 0.6069, 0.4475, 0.7998], ["O", 0.5942, 0.9246, 0.467], ["B", 0.8049, 0.2051, 0.7984], ["B", 0.814, 0.5211, 0.0985], ["O", 0.7309, 0.7384, 0.6496], ["O", 0.2552, 0.2022, 0.3892], ["Ga", 0.3984, 0.4691, 0.1845], ["B", 0.3519, 0.714, 0.139], ["O", 0.3341, 0.7156, 0.0256], ["O", 0.3193, 0.6148, 0.2068], ["O", 0.9646, 0.6832, 0.6936], ["B", 0.0953, 0.27, 0.8109], ["Ga", 0.7813, 0.9165, 0.1702], ["B", 0.2069, 0.8283, 0.4749], ["O", 0.316, 0.7814, 0.5042], ["B", 0.3275, 0.9055, 0.8077], ["Ga", 0.8045, 0.1607, 0.2022], ["B", 0.3676, 0.8042, 0.6133], ["O", 0.4763, 0.1116, 0.7955], ["B", 0.0923, 0.4354, 0.6471], ["O", 0.5383, 0.2325, 0.0662], ["O", 0.9045, 0.0181, 0.1755], ["Ga", 0.8738, 0.7649, 0.5936], ["O", 0.938, 0.6946, 0.4649], ["O", 0.5822, 0.998, 0.9376], ["B", 0.7408, 0.1742, 0.4566], ["O", 0.0343, 0.0542, 0.5534], ["O", 0.2366, 0.4773, 0.9171], ["Ga", 0.8771, 0.4582, 0.5228], ["O", 0.6405, 0.9546, 0.7054], ["B", 0.728, 0.6899, 0.7659], ["B", 0.5003, 0.0053, 0.4663], ["O", 0.4254, 0.9858, 0.3806], ["Ga", 0.0734, 0.6231, 0.5408], ["B", 0.0833, 0.9982, 0.4656], ["O", 0.8913, 0.1768, 0.0498], ["O", 0.7116, 0.4961, 0.0566], ["O", 0.1982, 0.7974, 0.3522], ["Ga", 0.6421, 0.8196, 0.3501], ["O", 0.034, 0.5302, 0.2871], ["N", 0.3011, 0.8596, 0.6977], ["O", 0.1955, 0.0218, 0.24], ["O", 0.4468, 0.3457, 0.8337], ["Ga", 0.2153, 0.7947, 0.9658], ["O", 0.1525, 0.4276, 0.102], ["O", 0.9928, 0.5359, 0.8391], ["O", 0.1745, 0.3847, 0.3452], ["O", 0.335, 0.381, 0.0704], ["O", 0.5538, 0.3023, 0.6649], ["O", 0.5828, 0.8419, 0.2077], ["Ga", 0.6693, 0.8884, 0.8649], ["B", 0.6217, 0.4891, 0.128], ["O", 0.1814, 0.5757, 0.4157], ["O", 0.3948, 0.7994, 0.2044], ["Ga", 0.7378, 0.3984, 0.317], ["Ga", 0.8623, 0.9561, 0.4075], ["Ga", 0.5679, 0.1346, 0.6724], ["O", 0.8181, 0.5171, 0.3887], ["O", 0.8946, 0.1384, 0.7598], ["O", 0.1254, 0.2226, 0.2318], ["Ga", 0.9221, 0.3147, 0.9757], ["Ga", 0.6025, 0.8332, 0.6089], ["O", 0.1953, 0.963, 0.4734], ["O", 0.6281, 0.489, 0.2441], ["O", 0.0213, 0.9615, 0.3745], ["O", 0.7699, 0.4195, 0.626], ["O", 0.4875, 0.0852, 0.5475], ["O", 0.4322, 0.9168, 0.8492], ["N", 0.0266, 0.9273, 0.7279], ["Ga", 0.0293, 0.5106, 0.127], ["Ga", 0.7523, 0.4525, 0.7855], ["O", 0.8172, 0.3132, 0.8532], ["B", 0.9576, 0.0712, 0.0747], ["B", 0.8566, 0.9336, 0.9384], ["O", 0.4526, 0.9866, 0.1338], ["N", 0.7031, 0.2901, 0.4329], ["Ga", 0.8874, 0.6625, 0.3138], ["O", 0.1034, 0.3349, 0.7096], ["N", 0.7941, 0.8358, 0.3171], ["B", 0.1312, 0.1136, 0.1868], ["O", 0.2412, 0.9272, 0.8829], ["B", 0.2329, 0.4309, 0.0239], ["B", 0.4767, 0.8809, 0.1812], ["Ga", 0.2985, 0.6682, 0.3644], ["O", 0.9045, 0.4536, 0.0561], ["N", 0.0206, 0.4652, 0.5516], ["B", 0.1266, 0.4925, 0.3486], ["N", 0.8767, 0.9304, 0.5742], ["O", 0.1265, 0.7802, 0.5536], ["O", 0.9975, 0.7675, 0.2232], ["O", 0.6199, 0.6975, 0.4533], ["O", 0.7078, 0.1577, 0.7779], ["Ga", 0.5622, 0.0796, 0.0829]]}, "run_times": ["r²SCAN and HSE06 on the channel's crystal in our DFT code (8 atoms): 85 s on 16 vCPUs (Intel Xeon).", "melt, quench and vibrations of the glass with PET-MAD, 6 runs (131 atoms): 3,171 to 3,318 s each on 4 vCPUs (AMD EPYC).", "r²SCAN relaxation of the glass in our DFT code, 6 runs (131 atoms): 313 to 1,326 s each on 16 vCPUs (Intel Xeon).", "levels of the glass in our DFT code, once with HSE06 and twice with dielectric-dependent PBE0, 6 runs (131 atoms): 345 to 1,066 s each on 16 vCPUs (AMD EPYC, Intel Xeon).", "melt and quench of the insulator on the channel with PET-MAD, 10 runs (265 atoms): 756 to 1,950 s each on 16 vCPUs (AMD EPYC, Intel Xeon).", "r²SCAN relaxation of the stack in our DFT code, 10 runs (265 atoms): 202 to 1,606 s each on 16 vCPUs (AMD EPYC, Intel Xeon)."]}